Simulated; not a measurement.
{"formula": "Sc2Ni2Zn", "space_group": "Immm", "property": "Bader charges", "method": {"name": "r²SCAN, with Bader's analysis of the density", "program": "our DFT code", "known_error": "In our tests on over 100 crystals, our DFT code's and VASP's mean charges of an element differed by 0.01 e in the median, and by about 0.3 e at most, in perchlorates, where our DFT code's match a calculation with all the electrons."}, "notes": ["A Bader charge is not an oxidation state: in a salt it's usually smaller, and in an alloy it also counts how the atoms share the space.", "Our own script averages the atoms' charges, and gives any maximum of the density on a bond between two like atoms of a non-metal or metalloid to those atoms.", "Electrons between the atoms, as in an electride, count as an atom's unless the density has a maximum there."], "structure": {"cell": {"a": 4.079, "b": 5.139, "c": 7.465}, "sites": [["Sc", "4i", 0, 0, 0.2959], ["Ni", "4g", 0, 0.2714, 0], ["Zn", "2b", 0, 0.5, 0.5]], "relaxed_in": "r²SCAN", "starting_structure": "a calculated one from the Open Quantum Materials Database"}, "values": {"mean_charges_e": {"Sc": 1.49, "Ni": -1.23, "Zn": -0.52}, "mean_basin_volumes_Å3": {"Sc": 11.5, "Ni": 18.9, "Zn": 17.6}}, "ground_state": {"method": "r²SCAN", "program": "our DFT code", "energy_above_hull_meV_per_atom": 0, "magnetic_order": "none"}, "run_times": {"this_property": ["Our DFT code, r²SCAN single point with Bader charges (5 atoms, 1,152 k-points): 20 s on 4 vCPUs (AMD EPYC)."]}}